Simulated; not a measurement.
{"formula": "Rb3CdNp2O9", "space_group": "P-3m1", "property": "refractive index and optical absorption", "method": {"name": "r²SCAN by independent particles, moved to HSE06's gap, without excitons, local fields, phonons or spin–orbit coupling", "program": "dft", "known_error": "We have no test on magnets, and in our tests on 54 other crystals with direct gaps over 1.2 eV, it missed the refractive index measured below the gap by 3% on average."}, "notes": ["Spin–orbit coupling, which is left out, splits a partly filled f shell, and may change the gap and this spectrum markedly.", "The onsets share the error of HSE06's gap. We have no test on such magnets, and in our tests on four magnetic dioxides of actinides HSE06 missed the measured gap by 0.3 eV on average.", "The remaining notes are on the crystal's structure and ground state.", "A partly filled 5f shell has several states in r²SCAN, and a calculation can end in one that is up to 0.1 eV per atom above the lowest, with another gap and another ranking of the magnetic orders.", "The ground state's moments on neptunium are the spins alone, without the orbital moments that spin–orbit coupling brings. The real moments on neptunium, and their order, may be quite different, or they may vanish.", "r²SCAN puts the filled 5f levels of neptunium too high and the empty ones too low, so the real gap may be much wider than r²SCAN's, as it was by 1.5 to 2 eV in our tests of three dioxides.", "With spin–orbit coupling a gap in r²SCAN is usually too narrow, so it needn't be nearer the real one than the gap without.", "r²SCAN can choose the wrong magnetic order, or give one to a crystal that really has none."], "caution": "Some of these results are doubtful; see the notes after them.", "values": {"refractive_index_at_long_wavelengths": 2.1, "electronic_permittivity": 4.39, "refractive_index_at_589_nm": 2.17, "refractive_index_at_589_nm_by_polarisation": {"across c": 2.17, "along c": 2.19}, "birefringence_at_long_wavelengths": 0.015, "birefringence_at_589_nm": 0.019, "abbe_number": null, "onset_of_direct_absorption_at_1_per_μm_eV": 3.72, "onset_above_band_gap_eV": 1.12, "onset_of_direct_absorption_at_10_per_μm_eV": 3.97, "direct_absorption_at_589_nm_per_μm": 0, "efficiency_of_an_ideal_solar_cell_0.5_μm_thick_by_direct_absorption_percent": 1.0}, "structure": {"cell": {"a": 6.062, "c": 7.452}, "sites": [["Rb", "1a", 0, 0, 0], ["Rb", "2d", "1/3", "2/3", 0.344], ["Cd", "1b", 0, 0, 0.5], ["Np", "2d", "1/3", "2/3", 0.8338], ["O", "3e", 0.5, 0, 0], ["O", "6i", 0.1788, 0.8212, 0.684]], "relaxed_in": "r²SCAN", "starting_structure": "a calculated one from the Alexandria database"}, "ground_state": {"method": "r²SCAN", "program": "dft", "energy_above_hull_meV_per_atom": 39, "magnetic_order": "antiferromagnetic"}, "notes_on_the_results": {"notes": ["Every transition is moved up by 1.94 eV, which makes the least direct gap 2.60 eV, as in HSE06. That is also its band gap.", "The transition across r²SCAN's least direct gap is forbidden or nearly so: its Kane energy 2|p|²/m is under 0.01 eV. No transition at that point up to 3.0 eV higher has a mean Kane energy of 1 eV.", "Direct absorption that is under 1 per μm, but can still matter in a thick piece, begins at the least direct gap of 2.60 eV.", "Some polarisation reaches 1 per μm at 3.67 eV, and at 3.86 eV all of them do, a spread of 0.19 eV. By axis, it is first reached at 3.86 eV across c and 3.67 eV along c.", "Up to 10 eV, the mean ε₂, smoothed by 0.1 eV, has peaks of 4.2 at 4.4 eV, 4.3 at 5.1 eV and 5.3 at 6.9 eV.", "The mean index rises by 0.0692 from 656 to 486 nm, for an Abbe number of 17.0, which doesn't count, since the crystal absorbs at or near those wavelengths.", "Sunlight (AM1.5G) offers 5.0 mA/cm² above the band gap of 2.60 eV, of which a film 500 nm thick on a mirror, with no reflection at its front, absorbs 0.5. With only the radiative loss of a perfect absorber with that gap, a film's efficiency would be 1.0%. That is as uncertain as the absorption near the edge.", "The shift exceeds the gap that it corrects, so the strength of the absorption near the edge is uncertain. Where that absorption is strong, the index is uncertain too, even at long wavelengths. In a magnet one shift for all transitions is crude, and those within an ion's own shell, which colour many such crystals, are missing. Its magnetic order, with its orbitals, has less symmetry than the given structure, and so adds to any difference between polarisations. Domains, or warmth, would average that part out. With Np, spin–orbit coupling could lower the edge by anything from almost nothing to about 1.2 eV, and no value from this spectrum is corrected for that. If p, d or f levels of Np form a band edge, spin–orbit coupling mixes them, which can brighten a weak or forbidden transition, though not one that parity forbids, and can shrink the spread between polarisations. r²SCAN misplaces the f levels of Np, so the transitions from or to them are unreliable.", "The remaining notes are on the crystal's structure and ground state.", "A distortion to a lower symmetry shifts atoms by up to 0.05 Å, which is averaged out in the structure that is given.", "The ground state's band edges weren't searched for again with spin–orbit coupling, so its gap with that may be too wide."]}, "run_times": {"this_property": ["HSE06 single point with band energies (30 atoms, 24 k-points, bands at 4 k-points, spin-polarised): 14 min on 16 vCPUs (AMD EPYC).", "HSE06 single point with band energies (30 atoms, 24 k-points, bands at 4 k-points, spin-polarised): 8.7 min on 32 vCPUs (Intel Xeon).", "PBEsol+U single point, 2 runs (30 atoms, 9 k-points, spin-polarised): 38 to 50 s each on 4 vCPUs (Intel Xeon).", "PBEsol+U search for the lowest filling of the orbitals (30 atoms, 9 k-points, spin-polarised, light settings): 2.9 min on 4 vCPUs (Intel Xeon).", "r²SCAN single point with independent-particle optics, 2 runs (30 atoms, 72 k-points, spin-polarised): 37 s (1 k-point for the optics, 88 empty bands) and 42 min (146 empty bands, k·p interpolation between the k-points) on 16 vCPUs.", "Together these used 20 vCPU-hours."]}}